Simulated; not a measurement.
{"formula": "La3MoO7", "space_group": "P2_12_12_1", "property": "effective masses", "method": {"name": "r²SCAN+U without spin–orbit coupling or phonons, as the bare bands' conductivity masses, averaged over each edge's carriers at 300 K", "program": "The DFT code and BoltzTraP2 26.3.1"}, "notes": ["A carrier's mass is the harmonic mean over directions.", "The distance to the next band is the least at one k-point, among the states within 0.1 eV of the edge.", "The moments are held in their order, which a real crystal may have lost at 300 K. Another order, even of nearly the same energy, can halve or double a heavy mass.", "Values are capped at 50 mₑ. A heavier mass is only rough, and the interpolation's noise can make it far too light.", "These masses can depend strongly on the U, and with the same U two codes differed by a quarter in one of our tests. Real carriers in such a crystal may hop as small polarons, which are left out.", "Coordinates of k are in the reciprocal axes of the conventional cell.", "The remaining notes are on the crystal's structure and ground state.", "The gap in r²SCAN+U may be too narrow, but a U on Mo or W can also open a gap in a crystal that is really a metal.", "r²SCAN+U can choose the wrong magnetic order, or give one to a crystal that really has none.", "A U can give moments to a compound with one d electron that really has none, as it does the metal SrVO₃, and VO₂, whose ions really pair."], "caution": "Some of these results are doubtful; see the notes after them.", "structure": {"cell": {"a": 7.652, "b": 7.738, "c": 11.098}, "sites": [["La", "4a", 0.0294, 0.0093, 0.2462], ["La", "4a", 0.1919, 0.2539, 0.5198], ["La", "4a", 0.2012, 0.2445, 0.9656], ["Mo", "4a", 0.0028, 0.4988, 0.7499], ["O", "4a", 0.0105, 0.7617, 0.3813], ["O", "4a", 0.039, 0.748, 0.118], ["O", "4a", 0.0758, 0.2555, 0.7422], ["O", "4a", 0.1279, 0.5534, 0.6113], ["O", "4a", 0.175, 0.9653, 0.6293], ["O", "4a", 0.1922, 0.5313, 0.8695], ["O", "4a", 0.2112, 0.9623, 0.871]], "relaxed_in": "r²SCAN+U (U = 2.7 eV on Mo)", "starting_structure": "a calculated one from the Materials Project"}, "values": {"electron_mass_mₑ": 6.7, "electron_masses_by_direction_mₑ": {"along b": 2.5, "along a": 38, "along c": "over 50"}, "electron_density_of_states_mass_mₑ": 7.7, "effective_density_of_conduction_states_at_300_K_per_cm3": 5.4e+20, "conduction_bottom_at": "Γ", "distance_to_the_next_conduction_band_of_its_spin_eV": 0.0, "hole_mass_mₑ": 6.1, "hole_masses_by_direction_mₑ": {"along b": 2.4, "along a": 18, "along c": 47}, "hole_density_of_states_mass_mₑ": 8.2, "effective_density_of_valence_states_at_300_K_per_cm3": 5.8e+20, "valence_top_at": "near k = (0.31, 0.5, 0.5)", "distance_to_the_next_valence_band_of_its_spin_eV": 0.0}, "ground_state": {"method": "r²SCAN+U", "program": "dft", "energy_above_hull_meV_per_atom": 0, "magnetic_order": "antiferromagnetic"}, "notes_on_the_results": {"notes": ["Electrons, whose edge lies at Γ: 2.46 mₑ along b, 37.5 along a and 72 along c, with a harmonic mean of 6.71. Their density-of-states mass, with all bands and valleys, is 7.70 mₑ. At the edge's own wavevector, the next band of its spin lies 0.09 eV higher. Among the states within 0.1 eV of the edge, that vertical distance falls to zero."], "on_the_method": {"known_error": "We have no test on magnets or on bands as narrow as its electrons' and holes', whose masses depend strongly on the functional and the U, and whose real carriers often hop as small polarons."}}, "run_times": {"this_property": ["r²SCAN+U single point with band energies, 3 runs (44 atoms, 72 k-points, spin-polarised): from 3.6 min (bands at 30 k-points) to 23 min (bands at 198 k-points) on 16 vCPUs, summing to 33 min.", "r²SCAN+U single point with band energies, 4 runs (44 atoms, 72 k-points, bands at 160 k-points, spin-polarised): 5.5 to 10 min each on 32 vCPUs, summing to 28 min.", "BoltzTraP2, band interpolation and Boltzmann transport (44 atoms, 12 bands, 200 irreducible k-points): 5 s on 4 vCPUs (AMD EPYC).", "Together these used 24 vCPU-hours."]}}